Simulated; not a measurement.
{"formula": "Ag2O", "space_group": "Pn-3m", "property": "relaxed structure and formation energy", "method": {"name": "r²SCAN", "program": "dft", "known_error": "On oxides and halides in our tests, it missed measured formation enthalpies by 0.07 eV per atom and volumes by 1% on average."}, "notes": ["A learned potential took the relaxation's first steps, and DFT finished it. No distortion of lower symmetry was looked for, except any that an order of spins or orbitals brings, so the crystal may be unstable against one.", "The hull is built from a list of measured and predicted phases of these elements, in the same method. Most of those were relaxed by a learned potential and then loosely by DFT, which in a few left the potential's cell as it was.", "In our tests the cohesive energies of 22 transition metals missed by 0.4 eV per atom on average, and a compound carries its elements' errors in proportion.", "The formation energy is relative to fcc Ag and O₂ molecules.", "r²SCAN puts Cu's and Ag's filled d levels too high, so such a compound's gap is typically 0.8 to 1.5 eV too narrow, and can close."], "caution": "Some of these results are doubtful; see the notes after them.", "structure": {"origin_choice": 2, "cell": {"a": 4.757}, "sites": [["Ag", "4b", 0, 0, 0], ["O", "2a", 0.25, 0.25, 0.25]], "relaxed_in": "r²SCAN", "before_relaxation": {"source": "a measured one from the Crystallography Open Database", "space_group": "Pn-3m", "origin_choice": 2, "cell": {"a": 4.718}, "sites": [["Ag", "4b", 0, 0, 0], ["O", "2a", 0.25, 0.25, 0.25]]}}, "values": {"formation_energy_eV_per_atom": -0.148, "energy_above_hull_meV_per_atom": 0, "cohesive_energy_eV_per_atom": 3.01, "band_gap_eV": 0.24, "gap_is_direct": true, "least_direct_gap_eV": 0.24, "density_g_per_cm3": 7.15, "volume_Å3_per_atom": 17.94, "magnetic_order": "none", "dimensions_of_bonding": 3, "is_polar": false, "nearest_neighbours_Å": {"Ag–O": 2.06}, "neighbours": {"Ag": "2 O at 2.06 Å (180° apart)", "O": "4 Ag at 2.06 Å [OAg₄ tetrahedron]"}, "shortest_distances_of_other_pairs_Å": {"Ag–Ag": 3.36}, "lowest_mixture_of_other_formulas": [{"formula": "Ag3O", "space_group": "P-31m", "share_of_atoms": 0.667, "formation_energy_eV_per_atom": -0.128, "structure_is_from": "the Materials Project"}, {"formula": "AgO", "space_group": "P2_1/c", "share_of_atoms": 0.333, "formation_energy_eV_per_atom": -0.156, "structure_is_from": "the Materials Project"}], "energy_above_that_mixture_meV_per_atom": -10}, "measured": ["Measured at an unlisted temperature: a = 4.718 Å (Zeitschrift für Kristallographie 57, 253, 1922; COD 1010486). Cells that old were often given in kX units, and so may be 0.2% too short. The relaxed volume is 2.5% larger.", "The measured enthalpy of formation is −0.107 eV per atom, at room temperature, taken here to be of the form with space group Pn-3m (quoted by Friedrich et al., arXiv:1811.08952, 2018).", "The measured optical gap is about 1.34 eV, from a Tauc plot that assumes an indirect gap, at an unstated temperature, by diffuse reflectance, on a powder, taken here to be of the form with space group Pn-3m (Su et al., Scientific Reports, 2021).", "The measured heat capacity is 21.97 J/(K·mol of atoms), at 298 K (quoted by the CRC Handbook of Chemistry and Physics, 2000).", "The measured standard entropy is 40.43 J/(K·mol of atoms), at 298 K (quoted by the CRC Handbook of Chemistry and Physics, 2000).", "The measured highest infrared-active phonon that isn't an LO mode is 540 cm⁻¹, at 300 K, by infrared absorption, on a powder in polyethylene (Lan et al., arXiv:1402.3603, 2014).", "A measured enthalpy of formation is usually for about 298 K, and from the elements in their standard states. It includes zero-point motion and the heat that the compound and its elements take up from 0 K, which a calculated formation energy leaves out.", "Measured: band gap 1.2 eV (300 K).", "Measured: band gap 1.2 eV.", "Measured: band gap 1.4 eV.", "Measured: band gap 1.2 eV (approximate value).", "Measured: band gap 1.46 eV.", "Measured: cohesive energy 849.32 kJ/mol (298 K).", "Measured: cohesive energy 849.32 kJ/mol, or 2.9342 eV per atom (298 K).", "Measured: cohesive energy 849.32 kJ/mol, or 2.9342 eV per atom (enthalpy of atomisation at 298.15 K).", "Measured: density 7.14 g/cm³ (298 K).", "Measured: density 7.143 g/cm³ (cubic, 289.8 K).", "Measured: density 7.14 g/cm³ (cubic, 289.65 K).", "Measured: formation enthalpy -31.05 kJ/mol (298.15 K).", "Measured: formation enthalpy -0.107 eV/atom (cubic, 298 K).", "Measured: formation enthalpy -30.6 kJ/mol, or -0.106 eV/atom (298 K).", "Measured: volume 17.98 Å³/atom (diffraction).", "Measured: volume 17.50 Å³/atom (diffraction)."], "notes_on_the_results": {"notes": ["With a gap as narrow as this crystal's, r²SCAN can put the wrong valley lowest, as it does in Ge.", "In a separate calculation of its elastic constants at 0 K, a strain lowered the structure's energy, so it came out mechanically unstable. These values are for it undistorted.", "Another structure of this formula, one from our own calculations in space group Cmce, is level with the crystal, and has nearly the same volume.", "The relaxed crystal is itself among the listed phases, one from the Materials Project, and the Materials Project or the COD lists a sample in its space group.", "No moments survive from a start with parallel spins.", "The band gap is direct, at Γ."]}, "run_times": {"relaxation_and_ground_state": ["r²SCAN single point, 5 runs (6 atoms): from 3 s (5×5×5 k-mesh, spin-polarised) to 5 s (108 k-points, spin-polarised, light settings) on 4 vCPUs, summing to 19 s.", "r²SCAN relaxation (6 atoms, 256 k-points, 4 steps): 5 s on 4 vCPUs (AMD EPYC).", "r²SCAN single point with band energies, 2 runs (6 atoms, 256 k-points): 2 s (bands at 3 k-points) and 3 s (bands at 72 k-points) on 4 vCPUs (AMD EPYC).", "Together these used 1.9 vCPU-minutes."]}}